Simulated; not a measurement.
{"formula": "Ni2VSn", "space_group": "C2/m", "property": "phonon spectrum", "method": {"name": "harmonic phonons by finite displacements in r²SCAN", "program": "Our DFT code for the forces and phonopy 4.13 for the dynamical matrices, with our own scripts for the force constants, their interpolation and the sums", "known_error": "In our tests of r²SCAN, 11 of 136 crystals with a measured structure had an imaginary mode, and in 7 crystals whose lowest mode was at 20i to 73i cm⁻¹, VASP's lay within 9 cm⁻¹ of it. Those tests had phonopy's usual interpolation, and not this one, which hasn't been tested against measurement. It's least sure for the softest sound waves, which it can make too stiff or too soft, above all in layers, chains or molecules."}, "notes": ["The force constants are from frozen waves at 6 distinct wavevectors, on a superlattice that is at least 8 Å across. One 10.5 Å across wasn't run, since it might have passed our limits on one calculation's memory, time or number of runs. The softest waves were calculated again with more k-points.", "The electrons are smeared by 0.15 eV, which weakens any anomaly that comes from the Fermi surface.", "The zone's boundary is listed only where a wave doubles the cell.", "The k-points can move a metal's low modes far: in our tests a denser mesh raised one by half in one metal, and made a large imaginary one real in another.", "A negative frequency is an imaginary one.", "Wavevectors q are in the reciprocal axes of the conventional cell.", "The values leave out spin–orbit coupling.", "The remaining notes are on the crystal's structure and ground state.", "r²SCAN can give a metal moments that are too large, or that the real one lacks, and can choose the wrong order."], "caution": "Some of these results are doubtful; see the notes after them.", "values": {"has_imaginary_modes": true, "most_imaginary_frequency_cm-1": -23, "most_imaginary_at": "q = (1/2, 1/2, 1/2)", "highest_frequency_cm-1": 255, "optical_frequencies_at_gamma_cm-1": [30, 51, 106, 110, 113, 114, 114, 123, 140, 177, 183, 186, 192, 197, 199, 202, 204, 208, 212, 214, 217], "frequencies_at_zone_boundary_cm-1": {"q = (1/2, 1/2, 1/2)": [-23, 19, 36, 55, 104, 110, 111, 120, 125, 127, 132, 143, 152, 156, 175, 187, 196, 198, 206, 209, 217, 232, 238, 255], "q = (1/2, 1/2, 0)": [-18, -12, 54, 60, 90, 99, 123, 128, 131, 132, 139, 139, 155, 156, 171, 174, 184, 188, 216, 218, 231, 233, 237, 241], "q = (1, 0, 0)": [-9, 20, 39, 54, 104, 111, 116, 122, 135, 136, 136, 141, 146, 169, 170, 185, 194, 198, 203, 211, 217, 219, 243, 243], "q = (1, 0, 1/2)": [31, 37, 42, 51, 87, 98, 124, 126, 130, 132, 137, 146, 161, 164, 177, 179, 187, 192, 211, 217, 225, 229, 230, 232], "q = (0, 0, 1/2)": [37, 40, 43, 44, 79, 81, 107, 109, 118, 126, 129, 136, 170, 175, 187, 189, 191, 193, 201, 207, 209, 212, 220, 222]}, "dispersion_cm-1": {"(ζ, 0, 0)": {"ζ = 0": [0, 0, 0, 30, 51, 106, 110, 113, 114, 114, 123, 140, 177, 183, 186, 192, 197, 199, 202, 204, 208, 212, 214, 217], "ζ = 1/4*": [27, 28, 28, 57, 60, 86, 109, 114, 115, 125, 130, 136, 179, 182, 183, 184, 187, 194, 205, 210, 213, 217, 217, 220], "ζ = 1/2*": [24, 42, 47, 53, 80, 92, 113, 122, 126, 129, 132, 142, 163, 172, 174, 187, 190, 190, 206, 207, 217, 222, 229, 231], "ζ = 3/4*": [21, 26, 42, 52, 89, 112, 118, 120, 134, 134, 140, 145, 147, 170, 173, 178, 193, 196, 203, 208, 217, 223, 239, 240], "ζ = 1": [-9, 20, 39, 54, 104, 111, 116, 122, 135, 136, 136, 141, 146, 169, 170, 185, 194, 198, 203, 211, 217, 219, 243, 243]}, "(0, ζ, 0)": {"ζ = 0": [0, 0, 0, 30, 51, 106, 110, 113, 114, 114, 123, 140, 177, 183, 186, 192, 197, 199, 202, 204, 208, 212, 214, 217], "ζ = 1/4*": [-27, 33, 41, 64, 86, 102, 106, 114, 122, 125, 129, 129, 165, 165, 180, 189, 194, 199, 203, 205, 207, 218, 235, 237], "ζ = 1/2*": [-50, 35, 58, 76, 99, 101, 117, 119, 127, 132, 138, 139, 144, 147, 181, 186, 190, 205, 210, 211, 218, 219, 247, 248], "ζ = 3/4*": [-25, 20, 56, 69, 101, 103, 119, 123, 126, 128, 135, 141, 156, 165, 166, 173, 192, 197, 207, 220, 232, 233, 236, 237], "ζ = 1": [-9, 20, 39, 54, 104, 111, 116, 122, 135, 136, 136, 141, 146, 169, 170, 185, 194, 198, 203, 211, 217, 219, 243, 243]}, "(0, 0, ζ)": {"ζ = 0": [0, 0, 0, 30, 51, 106, 110, 113, 114, 114, 123, 140, 177, 183, 186, 192, 197, 199, 202, 204, 208, 212, 214, 217], "ζ = 1/8*": [13, 13, 32, 32, 51, 99, 109, 112, 114, 115, 128, 138, 178, 182, 186, 189, 195, 198, 203, 204, 208, 212, 215, 219], "ζ = 1/4*": [24, 26, 36, 49, 60, 90, 108, 111, 112, 117, 134, 137, 178, 182, 184, 186, 193, 198, 202, 206, 208, 212, 217, 221], "ζ = 3/8*": [33, 36, 39, 47, 76, 83, 108, 110, 115, 119, 130, 140, 173, 178, 187, 188, 190, 195, 201, 207, 208, 212, 219, 222], "ζ = 1/2": [37, 40, 43, 44, 79, 81, 107, 109, 118, 126, 129, 136, 170, 175, 187, 189, 191, 193, 201, 207, 209, 212, 220, 222]}}, "density_of_states": {"bin_width_cm-1": 20, "percent_of_modes": [1, 6, 6, 4, 5, 7, 16, 7, 10, 11, 11, 11, 3], "percent_imaginary": 1.5}, "mean_frequency_cm-1": null, "zero_point_energy_meV_per_atom": null, "vibrational_entropy_J_per_K_mol_atoms": null, "isochoric_heat_capacity_J_per_K_mol_atoms": null}, "structure": {"cell": {"a": 7.55, "b": 4.149, "c": 7.574, "beta": 113.27}, "sites": [["Ni", "4i", 0.1224, 0, 0.3716], ["Ni", "4i", 0.3746, 0, 0.1251], ["V", "4i", 0.2513, 0, 0.7503], ["Sn", "2a", 0, 0, 0], ["Sn", "2d", 0, 0.5, 0.5]], "relaxed_in": "r²SCAN", "starting_structure": "a measured one from the Crystallography Open Database"}, "ground_state": {"method": "r²SCAN", "program": "our DFT code", "energy_above_hull_meV_per_atom": 84, "magnetic_order": "antiferromagnetic"}, "notes_on_the_results": {"notes": ["For the interpolation, each force constant is shared among its pair's periodic images, with weights that fall as the seventh power of their distance, and the shares are then adjusted to meet Born and Huang's conditions of rotational invariance and zero stress. That leaves the modes at the superlattice's own wavevectors as they were calculated.", "There are imaginary modes at 3 of the 6 wavevectors that were calculated. The lowest calculated mode is 23i cm⁻¹ at q = (1/2, 1/2, 1/2). It has 58% of its kinetic energy on Ni and 40% on Sn. Ni moves furthest. So in r²SCAN the crystal would distort at 0 K, but that functional can invent such a mode in a magnetic metal. In our test it gave a stable ferromagnet (hcp Co) a mode of about 250i cm⁻¹ in two codes, where PBEsol has a real one at 266 cm⁻¹. The interpolation between the waves goes down to 50i cm⁻¹, which may be its own error.", "The sums over the modes don't count as values, since they need every mode to be real. With every imaginary mode, which is 1.5% of all, taken as a real one of the same size, the sums over the zone give a mean frequency of 147 cm⁻¹, a zero-point energy of 27.3 meV per atom, and at 298 K an entropy of 37.9 and a heat capacity of 23.8 J/(K·mol of atoms).", "The forces are those of its calculated antiferromagnetic order at 0 K.", "The dispersion's lines are in the reciprocal axes of the conventional cell, and run from Γ up to the wave that doubles the primitive cell. A point with * is interpolated, which is least sure for the lowest branches, and can make a real mode imaginary, or an imaginary one real. On a superlattice under 10 Å across, a low mode with * can be off by half or more, as one was in our test of HfVGe. A mode with * that lies below the lowest calculated one may be the interpolation's own error. Here the interpolation may well make the lowest modes too soft.", "The remaining notes are on the crystal's structure and ground state.", "The crystal's structure is within 0.1 Å of space group I4/mmm.", "The crystal's relaxation began in space group Fm-3m with 4 atoms in the primitive cell, and didn't keep that symmetry."]}, "run_times": {"this_property": ["Our DFT code, r²SCAN single point, 76 runs (spin-polarised): from 1.9 min (16 atoms, 384 k-points) to 12 min (32 atoms, 192 k-points) on 16 vCPUs, summing to 6.5 h.", "Our DFT code, r²SCAN single point, 37 runs (32 atoms, 480 k-points, spin-polarised): 3.9 to 45 min each on 32 vCPUs, summing to 7.0 h.", "phonopy, phonon spectrum and thermal properties from given force constants (8 atoms): 2 s on 4 vCPUs (AMD EPYC).", "phonopy, phonon spectrum and thermal properties from given force constants (8 atoms): 4 s on 1 vCPU (Intel Xeon).", "phonopy, phonon density of states from given force constants (8 atoms): 2 s on 1 vCPU (Intel Xeon).", "phonopy, phonon dispersion from given force constants (8 atoms): 1 s on 1 vCPU (Intel Xeon).", "Together these used 329 vCPU-hours."]}}